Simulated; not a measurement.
{"formula": "GaVO2", "space_group": "C2/m", "property": "lattice thermal conductivity", "of": {"temperature_K": 300}, "method": {"name": "harmonic phonons by finite displacements in r²SCAN+U", "program": "Our DFT code for the forces and phonopy 4.13 for the interpolation, with our own scripts for the force constants and sums", "known_error": "In our tests of r²SCAN, 11 of 136 crystals with a measured structure had an imaginary mode, and in 7 crystals whose lowest mode was at 20i to 73i cm⁻¹, VASP's lay within 9 cm⁻¹ of it."}, "notes": ["The electrons are smeared by 0.15 eV, which weakens any anomaly that comes from the Fermi surface.", "r²SCAN can invent an imaginary mode in a magnetic metal: in our test it gave a stable ferromagnet (hcp Co) a large one, in two programs.", "The k-points can move a metal's low modes far: in our tests a denser mesh raised one by half in one metal, and made a large imaginary one real in another.", "The spectrum is that of this magnetic state, and weak moments that the real metal lacks could hide an instability.", "Wavevectors q are in the reciprocal axes of the conventional cell.", "The remaining notes are on the crystal's structure and ground state.", "r²SCAN+U can choose the wrong magnetic order, or give one to a crystal that really has none.", "With a U, an order of the d orbitals can distort a crystal far more than it really does."], "caution": "Some of these results are doubtful; see the notes after them.", "structure": {"cell": {"a": 5.069, "b": 2.898, "c": 6.461, "beta": 104.19}, "sites": [["Ga", "2a", 0, 0, 0], ["V", "2d", 0, 0.5, 0.5], ["O", "4i", 0.1063, 0, 0.326]], "relaxed_in": "r²SCAN+U (U = 1 eV on V)", "starting_structure": "a calculated one from the Alexandria database"}, "values": {"conductivity_W_per_m_K": null}, "ground_state": {"method": "r²SCAN+U", "program": "our DFT code", "energy_above_hull_meV_per_atom": 179, "magnetic_order": "antiferromagnetic"}, "notes_on_the_results": {"notes": ["No conductivity was calculated, since the Boltzmann equation needs every phonon to be real.", "The imaginary modes weren't calculated again with more k-points, although too few can make one where the bands are steep.", "There are imaginary modes at 4 of the 14 wavevectors that were calculated. The lowest calculated mode is 882i cm⁻¹ at q = (0, 1/2, 0). It has 90% of its kinetic energy on O. O moves furthest. So the crystal, as calculated, would distort at 0 K. But the noise in the force constants is put at 1.81 eV/Å², far above the usual. With a Hubbard U that can mean that the slightest shifts rearrange the electrons, so that the forces aren't proportional to them. The size of that frequency then means little.", "With a Hubbard U, so large an imaginary mode, beside unusually noisy force constants, probably means that the electrons' calculated state is itself unstable, or nearly so, to an order of charges or orbitals that its cell or symmetry leaves out. It then doesn't show that the real crystal distorts. So none of its frequencies counts as a value.", "Its d or f orbitals are ordered, and how its modes split depends on which of their states the search found.", "The remaining notes are on the crystal's structure and ground state.", "The crystal's relaxation began in space group R-3m with 4 atoms in the primitive cell, and didn't keep that symmetry.", "The crystal comes out as a metal with its U, which suits insulators: a U favours moments, and an order of charges or orbitals that would open a gap can be missed."]}, "run_times": {"this_property": ["Our DFT code, r²SCAN+U single point, 83 runs (spin-polarised): from 21 s (8 atoms, 1,600 k-points) to 17 min (32 atoms, 400 k-points) on 16 vCPUs (AMD EPYC), summing to 5.9 h.", "phonopy, phonon spectrum and thermal properties from given force constants (4 atoms): 2 s on 4 vCPUs (Intel Xeon).", "phonopy, phonon density of states from given force constants (4 atoms): 1 s on 4 vCPUs (Intel Xeon).", "Together these used 95 vCPU-hours."]}}